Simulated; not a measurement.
{"formula": "BaLuAgTeS2", "space_group": "P2_1/m", "property": "electric field gradients and quadrupole couplings", "method": {"name": "r²SCAN+rVV10", "program": "dft", "known_error": "In our tests on 74 crystals, 83 quadrupole couplings of various elements lay typically 10% from the measured ones, and within 25% four times in five, though small ones can be far off."}, "notes": ["The gradients are for atoms at rest. Vzz is the tensor's principal value of largest size. A coupling is the size of eQVzz/h, for the isotope's tabulated quadrupole moment Q (Stone, IAEA, INDC(NDS)-0833, 2021). A site's number counts its element's sites in the structure's order.", "Spin–orbit coupling is left out, which can move the gradients at and beside Lu and Te. In our tests it moved some heavy elements' by next to nothing, and Bi's in Bi₂Se₃ by over half.", "The remaining notes are on the crystal's structure and ground state.", "r²SCAN+rVV10 puts Cu's and Ag's filled d levels too high, so such a compound's gap is typically 0.6 to 1.1 eV too narrow, and can close."], "caution": "Some of these results are doubtful; see the notes after them.", "structure": {"cell": {"a": 8.152, "b": 4.127, "c": 9.617, "beta": 105.89}, "sites": [["Ag", "2e", 0.0828, 0.25, 0.0937], ["Ba", "2e", 0.2044, 0.25, 0.7288], ["Lu", "2e", 0.6727, 0.25, 0.6461], ["Te", "2e", 0.7104, 0.25, 0.9676], ["S", "2e", 0.1119, 0.25, 0.3679], ["S", "2e", 0.5517, 0.25, 0.3631]], "relaxed_in": "r²SCAN+rVV10", "starting_structure": "a calculated one from the Open Quantum Materials Database"}, "values": {"sites": {"Ag": {"Vzz_1e21_V_per_m2": 1.82, "asymmetry": 0.09}, "Ba": {"Vzz_1e21_V_per_m2": 1.35, "asymmetry": 0.74, "isotope": "137Ba", "quadrupole_coupling_size_MHz": 7.68, "highest_NQR_line_MHz": 4.18}, "Lu": {"Vzz_1e21_V_per_m2": 7.54, "asymmetry": 0.42, "isotope": "175Lu", "quadrupole_coupling_size_MHz": 636, "highest_NQR_line_MHz": 134}, "Te": {"Vzz_1e21_V_per_m2": 26.1, "asymmetry": 0.03}, "S1": {"Vzz_1e21_V_per_m2": 3.8, "asymmetry": 0.83, "Vzz_axis": "towards a neighbouring Ag", "isotope": "33S", "quadrupole_coupling_size_MHz": 6.37, "highest_NQR_line_MHz": 3.53}, "S2": {"Vzz_1e21_V_per_m2": -2.05, "asymmetry": 0.9, "Vzz_axis": "towards a neighbouring Lu", "isotope": "33S", "quadrupole_coupling_size_MHz": 3.45, "highest_NQR_line_MHz": 1.94}}}, "ground_state": {"method": "r²SCAN+rVV10", "program": "dft", "energy_above_hull_meV_per_atom": 33, "magnetic_order": "none"}, "notes_on_the_results": {"notes": ["By Löwdin's projections, S1's p orbital along the axis of Vzz holds 1.58 electrons, and the two across it 1.62 each on average; S2's p orbital along the axis of Vzz holds 1.61 electrons, and the two across it 1.58 each on average. These counts move charge from anions to cations, so they compare only between sites with like neighbours, and to about 0.03 electron. In our tests an imbalance of under 0.2 electron followed the gradient poorly.", "Where the asymmetry is near 1, Vzz's sign and axis say little."]}, "run_times": {"this_property": ["r²SCAN+rVV10 single point with electric field gradients (12 atoms, 120 k-points): 18 s on 16 vCPUs (Intel Xeon).", "r²SCAN+rVV10 single point (12 atoms, 120 k-points): 21 s on 16 vCPUs (Intel Xeon).", "Together these used 10 vCPU-minutes."]}}